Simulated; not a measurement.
{"fragment": "COOH", "formula": "CHO2", "covered_by": "Me-amd*, 4 in the cell, or 2.5 a nm²", "abbreviations": {"Me-amd": "N,N'-dimethylacetamidinate, C4H9N2"}, "face": "Ir(111)", "about": "Part of a network of reactions for the thermal atomic layer deposition of Ir on itself. The slab was cut from the crystal at rev-vdW-DF2's lattice (a = 3.859 Å), and is 11.1 Å thick, with its lowest 67% of atoms held. In rev-vdW-DF2's tests of this slab with Cl, CO and an adatom, a finer k-mesh than the energies' moved an energy of adsorption by up to 0.02 eV (1.0%), a wider cell (where the site was the same) by 0.05 eV (2.3%), and more held layers by 0.06 eV (2.9%), where the percentages are of those energies' mean size.", "method": "Plane-wave PAW DFT in our DFT code. rev-vdW-DF2 made the structures and vibrations, from starts that learned potentials proposed, and r²SCAN+rVV10, optB88-vdW and RPBE are single points on those structures. optB88-vdW is close kin to rev-vdW-DF2, so their agreement shows little. RPBE has no dispersion, so it binds large fragments too weakly, to the slab and to each other. A star marks what is adsorbed. Energies are electronic, with no zero-point energy unless they say so. PET-MAD ran with D3 dispersion. The slab is Ir150, with its lowest 100 atoms held, in a cell of 1.61 nm² by 30 Å, with a dipole correction. Its k-mesh is 2×2 shifted for structures and 3×3 shifted for energies, which are extrapolated from a Gaussian smearing of 0.2 eV. Each energy had a search for lower electronic states. rev-vdW-DF2's also tested for a magnet, and the other methods have spin only where it found one. In a bond or a structure the slab's atoms are marked (s) and the layer's (l), and z is from the slab's highest atom under the layer alone. Atoms count as bonded within 1.22 times the sum of their covalent radii plus 0.1 Å, and hollows of different stacking aren't told apart. Wavenumbers are with the slab held still, so by the reduced mass the stretch of a bond to one of its atoms is too low, by up to about half where that atom is much the lighter. The layer is held still too, so the stretch of a heavy atom's bond to one of its light atoms can be several times too low. The layer's copies are spectators, and whatever the equation names is added to them. Every structure has that same count, which stay whole on the slab but are arranged anew, and its energy is taken against the layer alone, as its own search arranged it, which needn't be the lowest way. What is added can squeeze the spectators into the rest of a small cell, which can cost more than on a wide face at this coverage. Only a metal atom that is added, bare or in a complex, may bond to spectators, and not if one of its ligands is their like. Any other bond to one counts as another species, and so as another step. Whether such a layer would form, or last at a process's temperature, isn't tested here.", "the_layer_alone_in_rev-vdW-DF2": {"copies_by_their_bonds": {"N to 1 Ir (×2)": 4}}, "known_errors": ["Against 9 binding energies of H, O and small molecules on Ru, Rh and Ir, derived from measurements, the mean absolute error was 0.33 eV (29% of the mean size) in rev-vdW-DF2, 0.49 (43%) in r²SCAN+rVV10, 0.33 (29%) in optB88-vdW and 0.29 (25%) in RPBE. In rev-vdW-DF2, all of them were too strong. RPBE's error is mostly that of NH₃ and two alkanes, which it binds too weakly or not at all. In rev-vdW-DF2, 7 differences between them of over 0.2 eV (0.61 on average) were 25% off, and 100% had the right sign. So rev-vdW-DF2 missed our pass mark (0.2 eV and 25%, with differences under 50% off and 85% right in sign). Trends between faces are barely tested. No measured case had a halogen, a precursor or a large ligand, or was on Mo or a compound.", "That check is of clean faces. Among spectators only two values were checked, water's binding among O on Ru and CO's barrier to burning among O on Rh (with 0.44 of a layer, against the measured 0.5), and the mean absolute error was 0.18 eV (20% of the mean size) in rev-vdW-DF2, 0.33 (37%) in r²SCAN+rVV10, 0.18 (21%) in optB88-vdW and 0.27 (30%) in RPBE. These are too few for a pass.", "A lower arrangement may exist. A fragment that is no step's reactant has seldom had such a start.", "Of 161 random states and tops on covered faces, a search twice as long from another seed found one lower by over 0.1 eV for 29 (18%), by 1.12 eV at most, and only a higher one for 25. It found one for 1 of the 2 that had none.", "In 14 random cases with no spin in the narrower cells, VASP's r²SCAN+rVV10 gave the saddles' heights over their two ends within 0.008 eV of this program's on average (1.0% of their mean size), and 0.04 eV at worst."], "search": "The learned potential PET-MAD relaxed 73 starts, and then 32 changes to the lowest. Some were set aside, as it broke up (1 start). Another learned potential relaxed the lowest again. DFT relaxed 4 of the proposed structures.", "reaction": "2 H2O(g) + CH4(g) → COOH* + 3.5 H2(g)", "its_energy_eV": {"covered": {"rev-vdW-DF2": 1.09, "r²SCAN+rVV10": 1.19, "optB88-vdW": 0.95, "RPBE": 2.21, "range": "1.26 eV, 93% of their mean size (0.24 eV without RPBE)", "signs": "agree"}, "clean": {"rev-vdW-DF2": 1.02, "r²SCAN+rVV10": 1.05, "optB88-vdW": 0.98, "RPBE": 1.9}}, "rise_from_the_clean_face_eV": {"rev-vdW-DF2": 0.06, "r²SCAN+rVV10": 0.14, "optB88-vdW": -0.03, "RPBE": 0.31, "range": "0.34 eV, 252% of their mean size (0.17 eV without RPBE)", "signs": "too near zero to tell"}, "in_rev-vdW-DF2": {"bonded": "C to 1 Ir", "bonded_on_the_clean_face": "O to 1 Ir; C to 1 Ir", "bonds_to_the_slab_Å": {"C2–Ir(s)": [2.04]}, "own_bonds_Å": {"O1–C2": 1.22, "C2–O3": 1.37, "O3–H4": 0.99}, "bader_charge_e": -0.37, "bader_charges_e": {"O1": -1.16, "C2": 1.34, "O3": -1.08, "H4": 0.53}, "work_function_eV": {"the_layer_alone": 3.1, "with_it": 3.45}, "wavenumbers_cm-1": "40 76 104 283 304 547 609 676 980 1242 1628 3254", "to_the_nearest_spectators_Å": ["O1–H(l) 2.29", "O1–H(l) 2.72", "C2–H(l) 3.01"], "structure_Å": "O1 0.00 0.00 2.85; C2 0.04 -0.99 2.14; O3 -0.01 -2.21 2.76; H4 0.00 -2.89 2.03; Ir(s) 0.16 -0.99 0.10; H(l) 0.92 2.03 2.30; H(l) -1.66 2.07 2.24; H(l) 2.88 0.01 2.23"}, "notes": ["Some of the clean face's values are from a cell of another width."], "run_times": ["a search for a fragment's layers with the learned potential PET-MAD (270 atoms): 10,262 s on 16 vCPUs (AMD EPYC).", "anneals by molecular dynamics, and relaxations with a learned potential, and not DFT (210 atoms): 48 s on one shared H100.", "relaxations with a learned potential, and not DFT, 2 runs (210 to 214 atoms): 1 s each on one shared H100.", "rev-vdW-DF2 relaxation of a slab in our DFT code, 8 runs (210 to 214 atoms): 426 to 1,437 s each on 16 vCPUs (AMD EPYC, Intel Xeon).", "rev-vdW-DF2 single point on a slab in our DFT code, with a search for lower electronic states, 3 runs (210 to 214 atoms): 750 to 1,086 s each on 32 vCPUs (AMD EPYC, Intel Xeon).", "a search for a fragment's poses with the learned potential PET-MAD (154 atoms): 1,000 s on 16 vCPUs (AMD EPYC).", "a search for a fragment's poses among spectators with the learned potential PET-MAD (214 atoms): 1,113 s on 16 vCPUs (AMD EPYC).", "r²SCAN+rVV10 single point on a slab in our DFT code, with a search for lower electronic states, 2 runs (210 to 214 atoms): 443 to 612 s each on 32 vCPUs (AMD EPYC, Intel Xeon).", "optB88-vdW single point on a slab in our DFT code, with a search for lower electronic states, 2 runs (210 to 214 atoms): 117 to 194 s each on 32 vCPUs (AMD EPYC, Intel Xeon).", "RPBE single point on a slab in our DFT code, with a search for lower electronic states, 2 runs (210 to 214 atoms): 118 to 217 s each on 32 vCPUs (AMD EPYC, Intel Xeon).", "rev-vdW-DF2 single point on a slab in our DFT code, with a search for lower electronic states (210 atoms): 254 s on 16 vCPUs (Intel Xeon).", "rev-vdW-DF2 force constants of an adsorbate by finite differences in our DFT code (214 atoms): 2,099 s on 16 vCPUs (Intel Xeon)."]}